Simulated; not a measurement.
{"formula": "Cs3ZnF5", "space_group": "I4/mcm", "property": "orbital make-up of the electronic states", "method": {"name": "r²SCAN, with Löwdin's projections of the states", "program": "our DFT code", "known_error": "In our tests on 61 crystals, our DFT code and VASP agreed within 0.05 eV on a centre and 1 point on a share nine times in ten, but another choice of orbitals often changes a share by 10 to 60% of itself, and typically moves a centre by 0.1 eV, or by 0.3 for an early metal's d and 0.7 for a metal's p."}, "notes": ["Our DFT code projects the states on free atoms' orbitals, made orthogonal by Löwdin's method, and our own script averages over energy, so counts and shares are approximate.", "A shell's centre is the mean energy of the middle 80% of its filled states, over all its element's atoms, and its marks are the means around their 10% and 90% points. Its count includes its share of the bonds, so a formally empty shell has one too.", "What a shell has below the lowest energy that is counted, as in the 2s bands of N, O and F, is left out, so its count can be short.", "In our tests against measurement (in arXiv:1505.05245 and arXiv:2007.11150), r²SCAN put the d states of Zn and Cd 1.6 to 3.2 eV too high.", "Energies are from the valence-band top, and states are counted down to −12 eV, or −17 for Cs 5p and Zn 3d. A shell may have gaps between its marks, so its centre is a mean and needn't be a level. Weight in a distant band can pull a mark far out, and the centre too.", "The shares of the highest filled and the lowest empty state are means over any states that are degenerate with them. Those within 0.3 eV can differ, since a flatter band nearby can outweigh that state.", "The empty d shell of Cs isn't projected on, so the other atoms' shares take in part of that weight.", "These states are calculated without spin–orbit coupling, which would split Cs 5p.", "The remaining notes are on the crystal's structure and ground state.", "The gap of a halide in r²SCAN is typically 25 to 35% too narrow, by our tests."], "caution": "Some of these results are doubtful; see the notes after them.", "structure": {"cell": {"a": 7.97, "c": 12.597}, "sites": [["Cs", "4a", 0, 0, 0.25], ["Cs", "8h", 0.1761, 0.6761, 0], ["Zn", "4b", 0, 0.5, 0.25], ["F", "4c", 0, 0, 0], ["F", "16l", 0.1344, 0.6344, 0.3404]], "relaxed_in": "r²SCAN", "starting_structure": "a calculated one from the Alexandria database"}, "values": {"filled_shells": {"Cs 5p": {"electrons_per_atom": 5.9, "centre_eV": -5.63, "lower_mark_eV": -6.1, "upper_mark_eV": -4.5}, "Zn 3d": {"electrons_per_atom": 9.9, "centre_eV": -3.39, "lower_mark_eV": -4.3, "upper_mark_eV": -0.9}, "F 2p": {"electrons_per_atom": 5.8, "centre_eV": -1.76, "lower_mark_eV": -4.2, "upper_mark_eV": -0.3}}, "shares_within_0.3_eV_of_the_valence_band_top_percent": {"F 2p": 94, "the rest": 6}, "shares_within_0.3_eV_of_the_conduction_band_bottom_percent": {"F 2p": 7, "the rest": 93}, "shares_of_the_highest_filled_state_percent": {"F 2p": 92, "the rest": 8}, "shares_of_the_lowest_empty_state_percent": {"F 2p": 6, "the rest": 94}}, "ground_state": {"method": "r²SCAN", "program": "our DFT code", "energy_above_hull_meV_per_atom": 16, "magnetic_order": "none"}, "notes_on_the_results": {"notes": ["The highest energy at which Cs 5p holds most of the states is −4.98 eV, and the next band begins 0.60 eV above that.", "The rest of the states lies in shells that aren't named, such as most elements' outer s, or in no orbital, as between the atoms. At the conduction-band bottom it is so large that the named shells are a poor description. Most metals' empty p shells aren't projected on, so their neighbours' counts and shares take in part of that weight."]}, "run_times": {"this_property": ["Our DFT code, r²SCAN single point with density of states (18 atoms, 4×4×4 k-mesh, 9×9×9 k-mesh for the density of states): 37 s on 16 vCPUs (Intel Xeon)."]}}